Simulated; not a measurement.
{"formula": "MoN", "space_group": "P-6m2", "property": "dilute substitutional solute", "of": {"solute": "Mn"}, "method": {"name": "r²SCAN supercell, relaxed in a fixed cell and corrected for its strain", "program": "dft", "known_error": "In pure non-magnetic metals, plain r²SCAN missed 22 measured heats of solution by 0.13 eV on average and up to 0.5, 32 changes of volume by 0.6 Å³ and up to 3.8, with transition metals' the worst, and 18 bindings with a vacancy by 0.07 eV and up to 0.2, and all three heats at saturation were 0.3 to 0.7 eV too high; no compound was checked."}, "notes": ["One atom of Mn took the place of one of Mo or N in a supercell of 64 atoms that repeats every 9.5 Å, and the atoms were relaxed in the fixed cell. Each of two unlike sites was calculated."], "caution": "The crystal's structure or ground state is in some doubt; see the notes after the results.", "values": {"replaces": "Mo", "heat_of_solution_from_its_element_eV": -0.88, "chemical_potential_of_the_replaced_atom_for_that_heat_from_its_element_eV": 0.0, "heat_of_solution_at_saturation_eV": -0.48, "change_of_volume_Å3_per_solute_atom": -0.8, "solute_moment_μB": 3.6}, "structure": {"cell": {"a": 2.862, "c": 2.84}, "sites": [["Mo", "1a", 0, 0, 0], ["N", "1d", "1/3", "2/3", 0.5]], "relaxed_in": "r²SCAN", "starting_structure": "a calculated one from the Open Quantum Materials Database"}, "ground_state": {"method": "r²SCAN", "program": "dft", "energy_above_hull_meV_per_atom": 140, "magnetic_order": "none"}, "notes_on_the_results": {"notes": ["Its heat of solution on Mo is −0.88 eV, counted from antiferromagnetic δ-Mn (space group Im-3m, lower in r²SCAN than its usual form), so dissolving it gives off heat. By these energies the host lies above a mixture of other phases, and so can't grow in equilibrium. The conditions that those would set stand in for its growth, with a chemical potential, counted from the element at 0 K, of 0.00 eV for Mo. The heat would be 2.56 eV on N. At saturation the heat on Mo is −0.48 eV, with chemical potentials, counted from the elements at 0 K, of −0.40 eV for Mn and 0.00 eV for Mo, in equilibrium with elemental Mo, solid Mo₅N₆ (structure by analogy) and solid MnMoN₂ from our own calculations. That heat depends on how stable solid Mo₅N₆ and solid MnMoN₂ really are, for which only a predicted structure was used. With little or no cost even then, it may dissolve far beyond the dilute limit, or form a compound that isn't listed. The host lies 140 meV per atom above its competing phases of other formulas, and is taken as level with them for the chemical potentials, which is a convention: setting them by the host and some of those phases could move a heat by many times that much.", "With the Mn on Mo, relaxing moves the nearest atoms: 6 N by 0.04 Å outwards. The Mn stays on the site, and as nearest neighbours has 6 N at 2.22 Å. By the cell's stress and the host's bulk modulus, each atom of Mn would shrink the crystal by 0.8 Å³, or 8% of a mean atom's volume. The Mn has a moment of 3.63 μB. A real solute's may fluctuate or be screened, which this calculation can't show, and its size and heat depend on it. The cell has a net moment of 3.93 μB, along the solute's.", "On N the Mn would change the volume by +8.4 Å³, has next to no moment, and has 6 Mo at 2.28 Å.", "No site between the atoms was calculated. Each cell was relaxed again after the Mn had been pushed 0.3 Å off its place, so that no symmetry could hold it. That gained no more than 0.02 eV. A lower form may still have been missed. Zero-point motion and the entropy of vibrations are left out.", "The remaining notes are on the crystal's structure and ground state.", "Another structure of this formula, a measured one (COD 1532798) in space group P6_3mc, lies 107 meV per atom below the crystal."]}, "run_times": {"this_property": ["Choice of a supercell: 4 s on 16 vCPUs (AMD EPYC).", "r²SCAN single point (2 atoms, 6,912 k-points): 7 s on 4 vCPUs (Intel Xeon 6975P-C).", "r²SCAN single point, 2 runs (2 atoms, 6,912 k-points): 12 to 14 s each on 4 vCPUs (AMD EPYC).", "r²SCAN single point, 4 runs (64 atoms): from 40 s (3×3×3 k-mesh, spin-polarised) to 3.2 min (6×6×6 k-mesh, spin-polarised) on 16 vCPUs (AMD EPYC), summing to 6.9 min.", "r²SCAN relaxation in a fixed cell, 8 runs (64 atoms, 3×3×3 k-mesh): from 32 s (4 steps) to 2.6 min (spin-polarised, 9 steps) on 16 vCPUs (AMD EPYC), summing to 9.9 min.", "Together these used 4.5 vCPU-hours.", "Its runs, timed or not, include those on the perfect crystal, but not any shared ones behind its elements' energies and its competing phases."]}}